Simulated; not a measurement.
{"formula": "PdRhO4", "space_group": "P2_1/c", "property": "magnetic ground state among collinear orders", "method": {"name": "r²SCAN", "program": "dft", "known_error": "On oxides and halides that come out as metals without a U in our tests, it told rightly whether a magnet has a net moment or is an antiferromagnet in 25 of 44, and gave moments to 32 of 38 that have no magnetic order. Its competing phases and elements may have used any of our builds. Put on one zero, their energies agreed within 0.13 meV per atom in nine of ten, but about one magnetic run in fifty ended in another state."}, "notes": ["The moments are spins alone, and a site's is that within a sphere whose radius is about 0.4 of its atom's shortest bond. That holds only a third to three quarters of a 4d or 5d ion's spin.", "A label such as O1 counts that element's sites, in the structure's order.", "Without a U, r²SCAN can turn an insulating oxide or halide with moments into a metal.", "r²SCAN can give a metal moments that are too large, or that the real one lacks, and can choose the wrong order."], "caution": "Some of these results are doubtful; see the notes after them.", "structure": {"cell": {"a": 5.546, "b": 4.389, "c": 5.552, "beta": 112.6}, "sites": [["Pd", "2a", 0, 0, 0], ["Rh", "2d", 0.5, 0, 0.5], ["O", "4e", 0.1777, 0.2387, 0.3253], ["O", "4e", 0.3342, 0.7293, 0.6677]], "relaxed_in": "r²SCAN", "starting_structure": "a calculated one from the Alexandria database"}, "values": {"magnetic_order": "ferromagnetic", "kind_of_order_is_decided_in_this_method": false, "net_moment_μB_per_formula_unit": 1.0, "magnetisation_T": 0.19, "site_moments_μB": {"Rh": 0.44, "O1": 0.06, "O2": 0.16}, "spin_polarisation_at_fermi_level_percent": -99, "whole_band_gap_of_the_insulating_spin_eV": 0.5, "list_of_orders": [{"order": "parallel spins", "energy_meV_per_magnetic_atom": 0}, {"order": "spins opposed in none of the Rh–Rh pairs at 3.54 Å and half at 5.55 Å", "energy_meV_per_magnetic_atom": 0.5}, {"order": "spins opposed in 1/4 of the Rh–Rh pairs at 3.54 Å and 1/4 at 5.55 Å", "energy_meV_per_magnetic_atom": 11.5}, {"order": "spins opposed in half of the Rh–Rh pairs at 3.54 Å and all at 5.55 Å", "energy_meV_per_magnetic_atom": 18.1}, {"order": "spins opposed in all of the Rh–Rh pairs at 3.54 Å and half at 5.55 Å (0.3 μB on Rh)", "energy_meV_per_magnetic_atom": 39}]}, "ground_state": {"method": "r²SCAN", "program": "dft", "energy_above_hull_meV_per_atom": 11}, "notes_on_the_results": {"notes": ["By their coarse meshes of k-points, the list's energies can be several meV off.", "The polarisation is averaged over about 0.1 eV, and is negative since it favours the minority spin.", "The magnetic order is undecided, since the lowest states are too close to rank with confidence. One of them has opposed spins and no net moment, and the values are for another.", "This is the lowest state found from 13 collinear starts. The list's distances and energies, per Rh, are from rougher runs with fewer k-points, on the structure relaxed from parallel spins. With the two compared states relaxed and with the full k-points, the best other state lies within 0.1 meV per Rh of it. The list leaves out further states, from +23 up.", "It is a half-metal, with its gap in the majority spin.", "The ground state leaves out spin–orbit coupling, which is strong on Rh, and can change or remove the moments, and with them the order and any gap."]}}